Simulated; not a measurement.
{"fragment": "Ni(CO)4", "formula": "NiC4O4", "covered_by": "CO*, 6 in the cell, or 6.4 a nm²", "face": "NiAl(110)", "about": "Part of a network of reactions for the thermal atomic layer deposition of NiAl on itself. The slab was cut from the crystal at rev-vdW-DF2's lattice (a = 2.881 Å), and is 6.2 Å thick, with its lowest 50% of atoms held and Al and Ni outermost. In rev-vdW-DF2 it had the lowest surface energy of 8 endings of 5 low-index faces that aren't polar, each in its smallest cell, at chemical potentials midway between those of the film's equilibria with its two neighbouring solids. In rev-vdW-DF2's tests of this slab with Cl, CO and an adatom, a finer k-mesh than the energies' moved an energy of adsorption by up to 0.02 eV (1.2%), a wider cell (where the site was the same) by 0.01 eV (1.1%), and more held layers by 0.04 eV (2.9%), where the percentages are of those energies' mean size.", "method": "Plane-wave PAW DFT in our DFT code. rev-vdW-DF2 made the structures and vibrations, from starts that learned potentials proposed, and r²SCAN+rVV10, optB88-vdW and RPBE are single points on those structures. optB88-vdW is close kin to rev-vdW-DF2, so their agreement shows little. RPBE has no dispersion, so it binds large fragments too weakly, to the slab and to each other. A star marks what is adsorbed. Energies are electronic, with no zero-point energy unless they say so. PET-MAD ran with D3 dispersion. The slab is Al32Ni32, with its lowest 32 atoms held, in a cell of 0.94 nm² by 27.5 Å, with a dipole correction. Its k-mesh is 2×2 shifted for structures and 3×3 for energies, which are extrapolated from a Gaussian smearing of 0.2 eV. Each energy had a search for lower electronic states. rev-vdW-DF2's also tested for a magnet, and the other methods have spin only where it found one. In a bond or a structure the slab's atoms are marked (s) and the layer's (l), and z is from the slab's highest atom under the layer alone. Atoms count as bonded within 1.22 times the sum of their covalent radii plus 0.1 Å, and hollows of different stacking aren't told apart. Wavenumbers are with the slab held still, so by the reduced mass the stretch of a bond to one of its atoms is too low, by up to about half where that atom is much the lighter. The layer is held still too, so the stretch of a heavy atom's bond to one of its light atoms can be several times too low. The layer's copies are spectators, and whatever the equation names is added to them. Every structure has that same count, which stay whole on the slab but are arranged anew, and its energy is taken against the layer alone, as its own search arranged it, which needn't be the lowest way. What is added can squeeze the spectators into the rest of a small cell, which can cost more than on a wide face at this coverage. Only a metal atom that is added, bare or in a complex, may bond to spectators, and not if one of its ligands is their like. Any other bond to one counts as another species, and so as another step. Whether such a layer would form, or last at a process's temperature, isn't tested here.", "the_layer_alone_in_rev-vdW-DF2": {"copies_by_their_bonds": {"C to 1 Ni": 6}}, "known_errors": ["Against 9 binding energies of H, O and small molecules on Ru, Rh and Ir, derived from measurements, the mean absolute error was 0.33 eV (29% of the mean size) in rev-vdW-DF2, 0.49 (43%) in r²SCAN+rVV10, 0.33 (29%) in optB88-vdW and 0.29 (25%) in RPBE. In rev-vdW-DF2, all of them were too strong. RPBE's error is mostly that of NH₃ and two alkanes, which it binds too weakly or not at all. In rev-vdW-DF2, 7 differences between them of over 0.2 eV (0.61 on average) were 25% off, and 100% had the right sign. So rev-vdW-DF2 missed our pass mark (0.2 eV and 25%, with differences under 50% off and 85% right in sign). Trends between faces are barely tested. No measured case had a halogen, a precursor or a large ligand, or was on Mo or a compound.", "In all 26 whole reactions that were checked against tabulated enthalpies (of metal halides, carbonyls and RuO₄), all four methods put the way from the gaseous precursor to the film too far uphill, by a mean 1.6 to 1.9 eV a molecule (47% to 57% of the mean size). Their spread doesn't show this error, and how it's shared among the steps is unknown.", "That check is of clean faces. Among spectators only two values were checked, water's binding among O on Ru and CO's barrier to burning among O on Rh (with 0.44 of a layer, against the measured 0.5), and the mean absolute error was 0.18 eV (20% of the mean size) in rev-vdW-DF2, 0.33 (37%) in r²SCAN+rVV10, 0.18 (21%) in optB88-vdW and 0.27 (30%) in RPBE. These are too few for a pass.", "A lower arrangement may exist. A fragment that is no step's reactant has seldom had such a start.", "Of 161 random states and tops on covered faces, a search twice as long from another seed found one lower by over 0.1 eV for 29 (18%), by 1.12 eV at most, and only a higher one for 25. It found one for 1 of the 2 that had none.", "In 14 random cases with no spin in the narrower cells, VASP's r²SCAN+rVV10 gave the saddles' heights over their two ends within 0.008 eV of this program's on average (1.0% of their mean size), and 0.04 eV at worst."], "search": "The learned potential PET-MAD relaxed 56 starts, and then 32 changes to the lowest. The starts brought the free molecule down onto the layer or into a hole in it, or took its poses from the clean face, so a lower form may lie behind a barrier. One more had DFT's state on the clean face, held while the spectators settled. Another learned potential relaxed the lowest again. DFT relaxed 6 of the proposed structures.", "reaction": "Ni(CO)4(g) → Ni(CO)4*", "its_energy_eV": {"covered": {"rev-vdW-DF2": -0.33, "r²SCAN+rVV10": -0.42, "optB88-vdW": -0.5, "RPBE": 0.29, "range": "0.79 eV, 205% of their mean size (0.17 eV without RPBE)", "signs": "differ, but only by RPBE's"}, "clean": {"rev-vdW-DF2": -1.73, "r²SCAN+rVV10": -2.12, "optB88-vdW": -1.66, "RPBE": -0.4}}, "rise_from_the_clean_face_eV": {"rev-vdW-DF2": 1.4, "r²SCAN+rVV10": 1.71, "optB88-vdW": 1.16, "RPBE": 0.69, "range": "1.02 eV, 82% of their mean size (0.55 eV without RPBE)", "signs": "agree"}, "in_rev-vdW-DF2": {"bonded": "it lies clear of the slab", "bonded_on_the_clean_face": "Ni to 2 Al and 2 Ni; C to 1 Ni (×2)", "bonds_to_the_slab_Å": "none, and the nearest contact is 3.75 Å", "own_bonds_Å": {"Ni1–C2": 1.8, "C2–O3": 1.15, "Ni1–C4": 1.82, "C4–O5": 1.15, "Ni1–C6": 1.82, "C6–O7": 1.15, "Ni1–C8": 1.8, "C8–O9": 1.15}, "bader_charge_e": -0.01, "bader_charges_e": {"Ni1": 0.59, "C2": 0.97, "O3": -1.13, "C4": 0.97, "O5": -1.1, "C6": 0.98, "O7": -1.1, "C8": 0.96, "O9": -1.14}, "work_function_eV": {"the_layer_alone": 5.42, "with_it": 5.22}, "wavenumbers_cm-1": "13 18 28 31 39 43 63 72 76 82 91 282 283 287 402 453 455 462 468 472 475 481 497 2004 2032 2039 2100", "to_the_nearest_spectators_Å": ["O3–O(l) 2.97", "O9–O(l) 3.04", "O9–O(l) 3.08"], "structure_Å": "Ni1 0.00 0.00 5.28; C2 -1.14 0.99 4.29; O3 -1.83 1.58 3.58; C4 0.86 1.03 6.49; O5 1.42 1.70 7.25; C6 -0.90 -1.34 6.10; O7 -1.48 -2.20 6.59; C8 1.17 -0.69 4.09; O9 1.86 -1.10 3.28; O(l) -4.26 3.14 2.88; O(l) 4.60 0.16 2.89; O(l) 1.46 -4.13 2.89"}, "notes": ["Ni(CO)4* is bound differently on the clean face (Ni to 2 Al and 2 Ni; C to 1 Ni (×2)), so the two faces' values are of unlike states."], "doubts": ["Some of these results are doubtful; see the notes after them."], "notes_on_the_results": {"doubts": ["In rev-vdW-DF2 1 of 6 starts of Ni(CO)4* didn't stay as they were. The lowest of those became Ni(CO)3* + CO*, 0.15 eV below the given state, which may be short-lived."]}, "run_times": ["a search for a fragment's layers with the learned potential PET-MAD (104 atoms): 2,151 s on 16 vCPUs (AMD EPYC).", "anneals by molecular dynamics, and relaxations with a learned potential, and not DFT (76 atoms): 77 s on one shared H100.", "relaxations with a learned potential, and not DFT, 2 runs (76 to 85 atoms): 1 to 2 s each on one shared H100.", "rev-vdW-DF2 relaxation of a slab in our DFT code, 11 runs (76 to 85 atoms): 38 to 555 s each on 16 vCPUs (AMD EPYC, Intel Xeon).", "rev-vdW-DF2 single point on a slab in our DFT code, with a search for lower electronic states, 4 runs (76 to 85 atoms): 43 to 1,117 s each on 16 vCPUs (AMD EPYC, Intel Xeon).", "a search for a fragment's poses with the learned potential PET-MAD (73 atoms): 738 s on 16 vCPUs (AMD EPYC).", "a search for a fragment's poses among spectators with the learned potential PET-MAD (85 atoms): 398 s on 16 vCPUs (AMD EPYC).", "a search for spectators' places around a held fragment with the learned potential PET-MAD (85 atoms): 161 s on 16 vCPUs (AMD EPYC).", "r²SCAN+rVV10 single point on a slab in our DFT code, with a search for lower electronic states, 2 runs (76 to 85 atoms): 143 to 166 s each on 16 vCPUs (AMD EPYC, Intel Xeon).", "optB88-vdW single point on a slab in our DFT code, with a search for lower electronic states, 2 runs (76 to 85 atoms): 41 to 52 s each on 16 vCPUs (AMD EPYC, Intel Xeon).", "RPBE single point on a slab in our DFT code, with a search for lower electronic states, 2 runs (76 to 85 atoms): 27 to 36 s each on 16 vCPUs (AMD EPYC).", "rev-vdW-DF2 force constants of an adsorbate by finite differences in our DFT code, 2 runs (85 atoms): 345 to 482 s each on 16 vCPUs (AMD EPYC, Intel Xeon)."]}